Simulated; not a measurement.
{"formula": "C10H8N2O8", "space_group": "P2_1/c", "property": "effective masses", "method": {"name": "r²SCAN+rVV10 without spin–orbit coupling or phonons, as the bare bands' conductivity masses, averaged over each edge's carriers at 300 K", "program": "The DFT code and BoltzTraP2 26.3.1"}, "notes": ["A carrier's mass is the harmonic mean over directions.", "The distance to the next band is the least at one k-point, among the states within 0.1 eV of the edge.", "Coordinates of k are in the reciprocal axes of the conventional cell.", "The remaining notes are on the crystal's structure and ground state.", "In a crystal of molecules, the gap in r²SCAN+rVV10 was typically 35 to 45% narrower than by G₀W₀ in our tests."], "caution": "Some of these results are doubtful; see the notes after them.", "structure": {"cell": {"a": 6.757, "b": 10.095, "c": 7.948, "beta": 108.66}, "sites": [["C", "4e", 0.0565, 0.1272, 0.4824], ["C", "4e", 0.1002, 0.6098, 0.9421], ["C", "4e", 0.1532, 0.2482, 0.9473], ["C", "4e", 0.1525, 0.0212, 0.4264], ["C", "4e", 0.3128, 0.075, 0.3548], ["H", "4e", 0.1759, 0.6923, 0.9], ["H", "4e", 0.2491, 0.5255, 0.43], ["H", "4e", 0.3976, 0.5784, 0.3295], ["H", "4e", 0.526, 0.1617, 0.9152], ["O", "4e", 0.1137, 0.1339, 0.972], ["O", "4e", 0.3193, 0.605, 0.4082], ["O", "4e", 0.4182, 0.2047, 0.8087], ["O", "4e", 0.4282, 0.0169, 0.2901], ["N", "4e", 0.307, 0.211, 0.3767]], "relaxed_in": "r²SCAN+rVV10", "starting_structure": "a measured one from the Crystallography Open Database"}, "values": {"electron_mass_mₑ": 1.6, "electron_masses_by_direction_mₑ": {"along a": 0.81, "along b": 2.1, "normal to the ab plane": 5.2}, "electron_density_of_states_mass_mₑ": 1.9, "effective_density_of_conduction_states_at_300_K_per_cm3": 6.8e+19, "conduction_bottom_at": "Γ", "distance_to_the_next_conduction_band_eV": 0.09, "hole_mass_mₑ": 8.1, "hole_masses_by_direction_mₑ": {"at 3° from a": 4.9, "along b": 7.7, "at 3° from the normal to the ab plane": 29}, "hole_density_of_states_mass_mₑ": 10, "effective_density_of_valence_states_at_300_K_per_cm3": 8.3e+20, "valence_top_at": "zone-boundary point k = (0.5, 0, 0)", "distance_to_the_next_valence_band_eV": 0.0}, "ground_state": {"method": "r²SCAN+rVV10", "program": "dft", "energy_above_hull_meV_per_atom": 277, "magnetic_order": "none"}, "notes_on_the_results": {"notes": ["The remaining notes are on the crystal's structure and ground state.", "Its volume ends 6% smaller than in the measured structure from which it began. The calculation leaves out thermal and zero-point expansion."], "on_the_method": {"known_error": "We have no test on crystals of molecules or on bands as narrow as its holes', whose masses depend strongly on the functional, and whose real carriers often hop as small polarons."}}, "run_times": {"this_property": ["r²SCAN+rVV10 single point with band energies, 6 runs (56 atoms, 20 k-points): from 6 s (bands at 1 k-point) to 73 s (bands at 320 k-points) on 16 vCPUs, summing to 3.2 min.", "BoltzTraP2, band interpolation and Boltzmann transport (56 atoms, 6 bands, 507 irreducible k-points): 4 s on 4 vCPUs (AMD EPYC).", "Together these used 51 vCPU-minutes."]}}